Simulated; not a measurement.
{"formula": "KLuW2O8", "space_group": "C2/c", "property": "the optical frequencies, with the atoms that move in each", "method": {"name": "lattice dynamics at Γ, starting from the crystal as relaxed in MS2", "program": "VASP 6.6.1", "run_in": "MS2", "as_run": ["VASP calculated the vibrations at Γ from displacements in MS2, for the relaxed crystal."], "in_general": "The harmonic frequencies at the zone centre of the primitive cell are calculated in the ground state's own method and magnetic order, for a metal or an insulator. They leave out the longitudinal shift, anharmonicity and the rest of the zone, so they can't show that a crystal is stable. Against 15 or more crystals' measurements, r²SCAN's and HSE06's highest frequency was typically 2 or 3% off, more if soft. Our DFT code gives the force constants, or VASP the forces on displaced atoms, from which our own scripts take them. The scripts impose the crystal's symmetry and the acoustic sum rule, and find the modes."}, "notes": ["VASP calculated the vibrations at Γ from displacements in MS2, for the relaxed crystal."], "structure": {"cell": {"a": 10.609, "b": 10.252, "c": 7.467, "beta": 130.79}, "sites": [["K", "4e", 0, 0.2015, 0.25], ["Lu", "4e", 0, 0.7728, 0.25], ["W", "8f", 0.1975, 0.5002, 0.2345], ["O", "8f", 0.0214, 0.3901, 0.9675], ["O", "8f", 0.1259, 0.0852, 0.6891], ["O", "8f", 0.1918, 0.4247, 0.4458], ["O", "8f", 0.2203, 0.1582, 0.121]], "relaxed_in": "MS2", "starting_structure": "a measured one from the Crystallography Open Database"}, "values": {"lowest_optical_vibration_at_Γ_in_cm⁻¹": 60, "highest_vibration_at_Γ_without_the_longitudinal_shift_in_cm⁻¹": 939}, "notes_on_the_results": {"notes": ["Optical vibrations at Γ in cm⁻¹, each with the element that has the largest share of its kinetic energy: 60 (59% Lu), 86 (80% W), 97 (47% K), 101 (47% W), 102 (43% W), 107 (53% Lu), 109 (44% W), 110 (53% Lu), 112 (85% K), 118 (57% W), 126 (79% K), 129 (45% K), 138 (67% K), 144 (70% W), 152 (44% K), 152 (69% K), 160 (86% O), 168 (79% O), 169 (69% W), 177 (80% O), 186 (45% W), 197 (48% W), 206 (94% O), 217 (47% W), 221 (52% O), 232 (91% O), 233 (91% O), 258 (61% O), 259 (86% O), 280 (91% O), 281 (79% O), 288 (99% O), 293 (96% O), 298 (95% O), 302 (99% O), 313 (90% O), 323 (95% O), 337 (93% O), 340 (94% O), 345 (86% O), 365 (88% O), 370 (93% O), 376 (94% O), 392 (94% O), 399 (88% O), 413 (96% O), 430 (95% O), 432 (99% O), 433 (98% O), 447 (99% O), 465 (88% O), 524 (100% O), 527 (100% O), 599 (92% O), 615 (92% O), 670 (98% O), 678 (98% O), 722 (95% O), 744 (95% O), 759 (93% O), 772 (93% O), 778 (91% O), 780 (92% O), 806 (91% O), 837 (93% O), 879 (99% O), 912 (97% O), 924 (98% O), 939 (97% O). In a polar crystal these are the transverse frequencies.", "Each element's frequency in cm⁻¹, if one of its atoms moved in every primitive cell, all in step, with the other atoms held, as a root mean square over sites and directions: K 131, Lu 138, W 268 and O 520. The root mean square of all the frequencies at Γ, with the three acoustic ones as zero, is 442 cm⁻¹."]}, "run_times": {"this_calculation": ["VASP, MS2 forces in one displaced cell for Γ phonons, 38 runs (24 atoms, 3×3×3 k-mesh): 4.0 to 28 min each on 16 vCPUs, summing to 6.7 h."]}}